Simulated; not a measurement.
{"formula": "CaSO4", "space_group": "Cmcm", "property": "point defect", "of": {"defect": "Y on Ca's site"}, "method": {"name": "r²SCAN supercell at one k-point, searched from several starting structures in PBEsol, corrected for its size, and set against HSE06's band edges", "program": "VASP 6.6.1, with our DFT code for the band edges and the permittivity, and pydefect 0.10.1 for the correction", "known_error": "Twenty donors' levels were 0.15 eV from measured ones on average, but the seven deeper than 0.1 eV were 0.4 off and the worst 1.4; formation energies were 0.5 eV off for Schottky and Frenkel pairs, nearly all in halides, and a like calculation of neutral oxygen vacancies was 0.8 eV off."}, "notes": ["Charges from +1 to −3 were calculated, in a supercell of 72 atoms whose images lie 9.9 Å apart. There, at one mean-value k-point, away from Γ, VASP relaxed 18 defect structures with PBEsol, and then, with r²SCAN, the best at each charge that the defect held. A relaxation stops, often at its first step in the second functional, once it is predicted to gain under 4 meV more in the first or 8 meV in the second, and that gain is counted. One that runs out of steps may have up to 50 meV left. The size correction (after Kumagai and Oba) uses a static permittivity of 5.8 to 7.3 by axis.", "The remaining notes are on the crystal's structure and ground state.", "The gap in r²SCAN is typically 20 to 30% too narrow, by our tests."], "caution": "Some of these results are doubtful; see the notes after them.", "values": {"host_band_gap_eV": 8.09, "stable_charges": [1, -1, -3], "transition_levels": [{"charges": "+1/-1", "above_valence_band_eV": 5.31, "below_conduction_band_eV": 2.78}, {"charges": "-1/-3", "above_valence_band_eV": 6.08, "below_conduction_band_eV": 2.01}], "formation_energy_with_fermi_level_at_valence_band_top_eV": {"+1": -3.4, "0": 2.88, "-1": 7.21, "-3": 19.38}, "formation_energy_with_fermi_level_in_mid_gap_eV": 0.64, "growth_for_these_energies": {"favours_the_defect": "most", "chemical_potentials_from_elements_at_0_K_eV": {"Y": -6.83, "Ca": -5.75}, "in_equilibrium_with": ["elemental S", "solid Y₂(SO₄)₃ from the Materials Project", "solid Y₂O₂(SO₄) (structure by analogy)"]}}, "structure": {"cell": {"a": 7.005, "b": 6.203, "c": 7.011}, "sites": [["Ca", "4c", 0, 0.1495, 0.25], ["S", "4c", 0, 0.6531, 0.25], ["O", "8f", 0, 0.2036, 0.5813], ["O", "8g", 0.1702, 0.512, 0.25]], "relaxed_in": "r²SCAN", "starting_structure": "a measured one from the Crystallography Open Database"}, "ground_state": {"method": "r²SCAN", "program": "our DFT code", "energy_above_hull_meV_per_atom": 0, "magnetic_order": "none"}, "notes_on_the_results": {"notes": ["Aligned by the mean electrostatic potential, HSE06's valence-band top lies 0.83 eV below r²SCAN's, and its conduction-band bottom 0.36 eV above r²SCAN's, whose gap is 6.90 eV with the supercell's settings. Unless it is said below, a deep level stays put while those edges move, so its depth changes by that edge's shift.", "The level (+1/−1) takes more than one electron at once (negative U), and there the charge 0 lies 0.97 eV higher. The level (−1/−3) takes more than one electron at once (negative U), and there the charge −2 lies 1.41 eV higher.", "At a charge of +1, it has 8 O at 2.30 to 2.45 Å, where Ca had 8 O at 2.35 to 2.55 Å. At a charge of −1, it has 8 O at 2.05 to 2.74 Å, where Ca had 8 O at 2.35 to 2.55 Å, and lies 0.3 Å off the site, and one O atom has moved 1.0 Å off its site. At a charge of −3, it has 5 O at 2.03 to 2.59 Å, where Ca had 8 O at 2.35 to 2.55 Å (of which 3 O are now 2.57 to 2.87 Å away), and lies 0.3 Å off the site, and one O atom has moved 1.6 Å off its site.", "At a charge of −3 at least one starting structure didn't settle, or rearranged the whole cell, and is left out.", "With the Fermi level at the valence-band top, the formation energy is 14.71 eV at a charge of −2. By these runs that charge is never stable.", "O₂ is taken as no richer than at 1000 K and 1 bar, and all else is at 0 K. With the Fermi level less than 3.40 eV above the valence-band top, or less than 1.63 eV below the conduction-band bottom, its energy is below zero, so it would form until it had pushed the Fermi level back.", "The size correction reaches 1.9 eV, so the energy at a charge of −3 is less sure. This Y has its usual valence at a charge of +1, so at −1 and −3 the last electrons may be trapped on the host's atoms beside it. Only the nearest neighbours are listed, so longer bonds may be left out. Where Y has a partly filled d shell, its levels are less sure, since r²SCAN misplaces such a shell. HSE06 often makes so wide a gap too narrow, by a few tenths of an eV or, in the widest, by over 2 eV, so levels may lie further from one edge or both than is given, and one just inside the true gap may be missed. The edges' error also passes into the formation energies of charged states, and of those with a shallow or localised carrier."]}, "run_times": {"this_property": ["Our DFT code, r²SCAN single point (12 atoms, 72 k-points): 7 s on 4 vCPUs (AMD EPYC).", "Our DFT code, HSE06 single point (12 atoms, 32 k-points): 12 s on 16 vCPUs (AMD EPYC).", "Our DFT code, r²SCAN single point with band energies (12 atoms, 108 k-points, bands at 4 k-points): 8 s on 4 vCPUs (AMD EPYC).", "Our DFT code, r²SCAN DFPT Γ-point phonons, permittivity and Born charges with their ground state (12 atoms, 72 k-points, further k-points of its own for the field's response): 16 s on 16 vCPUs (AMD EPYC).", "pydefect, finite-size charge corrections, 19 runs: 2 to 3 s each on 4 vCPUs, summing to 44 s.", "Its runs, timed or not, include those on the perfect crystal, and any on an element, but not those behind its hull of competing phases."]}}